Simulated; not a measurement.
{"formula": "Mn3W(PO4)6", "space_group": "R3", "property": "magnetic ordering temperature, exchange couplings and magnons", "method": {"name": "r²SCAN+U (U = 1.7 eV on Mn and 3 eV on W) fit to collinear orders' energies, with a classical Monte Carlo", "program": "The DFT code and UppASD 6.0.2", "known_error": "On oxides and fluorides with a U it was mostly too low, and came within a quarter of the measured ordering temperature for 7 of 9 in our first test but only 1 of 11 in a second, where it gave 0.1 to 2 times the measured one, and it was far too high for a ferromagnetic iodide."}, "notes": ["The couplings are from the energies of collinear orders, with the relaxed crystal held. 20 runs were made, in cells of up to 68 atoms. The k-meshes have 12 to 27 points.", "In a ferrimagnet the Curie–Weiss temperature describes only the susceptibility far above the transition, and says little about the transition itself.", "The Curie–Weiss temperature is much rougher than an ordering temperature, and can have the wrong sign where couplings compete.", "A coupling's neighbours are the number of such pairs that an atom of its first site has, on average.", "With the same couplings, quantum spins S would have mean-field and Curie–Weiss temperatures (S + 1)/S times as large as these classical ones.", "With a U the couplings and magnons may still be too strong. Classical spins order too low, which can hide that in the temperature.", "An element's sites are numbered as they come in the structure.", "The values leave out spin–orbit coupling.", "The remaining notes are on the crystal's structure and ground state.", "In our tests on oxides, the gap in r²SCAN with a U missed measured ones by 0.5 eV on average, and was about as often too wide as too narrow.", "r²SCAN+U can choose the wrong magnetic order, or give one to a crystal that really has none."], "caution": "The crystal's structure or ground state is in some doubt; see the notes after the results.", "structure": {"cell": {"a": 8.169, "c": 21.619}, "sites": [["Mn", "3a", 0, 0, 0], ["Mn", "3a", 0, 0, 0.2124], ["Mn", "3a", 0, 0, 0.5078], ["W", "3a", 0, 0, 0.7193], ["P", "9b", 0.0037, 0.291, 0.6057], ["P", "9b", 0.0099, 0.7302, 0.1107], ["O", "9b", -0.0149, 0.8045, 0.7693], ["O", "9b", 0.0845, 0.2202, 0.2617], ["O", "9b", 0.0854, 0.218, 0.556], ["O", "9b", 0.0125, 0.817, 0.0485], ["O", "9b", 0.1468, 0.4766, 0.3342], ["O", "9b", 0.1999, 0.7469, 0.8292], ["O", "9b", 0.1401, 0.5001, 0.6137], ["O", "9b", 0.2034, 0.7558, 0.1234]], "relaxed_in": "r²SCAN+U (U = 1.7 eV on Mn and 3 eV on W)", "starting_structure": "a calculated one from the Materials Project"}, "values": {"curie_temperature_K": 28, "mean_field_temperature_K": 43, "curie_weiss_temperature_K": 7.2, "model_keeps_the_order": true, "magnon_bandwidth_meV": 14, "spin_wave_stiffness_meV_Å2": 75, "exchange_stiffness_pJ_per_m": 0.22, "mean_spins_with_what_they_induce_μB": {"Mn1": 3.0, "Mn2": 3.0, "Mn3": 3.0}, "chief_couplings": [{"pair": "Mn1–Mn2", "distance_Å": 4.59, "neighbours": 1, "spins": "opposed", "J_meV": -4.2}, {"pair": "Mn1–Mn2", "distance_Å": 5.39, "neighbours": 3, "spins": "opposed", "J_meV": 0.5}, {"pair": "Mn2–Mn3", "distance_Å": 4.79, "neighbours": 3, "spins": "opposed", "J_meV": -1.31}, {"pair": "Mn2–Mn3", "distance_Å": 9.31, "neighbours": 3, "spins": "opposed", "J_meV": 0.05}, {"pair": "Mn1–Mn3", "distance_Å": 5.83, "neighbours": 3, "spins": "parallel", "J_meV": 2.23}, {"pair": "Mn1–Mn3", "distance_Å": 6.04, "neighbours": 3, "spins": "parallel", "J_meV": 0.86}, {"pair": "Mn3–Mn3", "distance_Å": 8.17, "neighbours": 6, "spins": "parallel", "J_meV": -0.02}, {"pair": "Mn3–Mn3", "distance_Å": 8.61, "neighbours": 6, "spins": "parallel", "J_meV": 0.02}]}, "ground_state": {"method": "r²SCAN+U", "program": "dft", "energy_above_hull_meV_per_atom": 10, "magnetic_order": "ferrimagnetic"}, "notes_on_the_results": {"notes": ["They are fitted to E = −Σ J e·e over pairs of unit vectors, so a positive J favours parallel spins. There are 13 couplings, out to 9.3 Å, which take in those of longer bonds. Of the couplings, 5 are too small to tell from none, and taken as none. The fit misses the energies by 0.01 meV per spin, where those energies span 9.9 meV per spin.", "All of one atom's couplings add up to: Mn1 +11.9, Mn2 +6.46, Mn3 +13.1 meV. In such a sum each counts as positive where it favours this order. In the model, parallel spins lie 4.3 meV per spin above this order, with the structure held.", "In the model this order is stable against every small turn, so no spiral, canting or other order lies lower.", "The magnons are from linear spin-wave theory without anisotropy. Their stiffness is the geometric mean of three principal values that run from 61 to 84 meV Å².", "The remaining notes are on the crystal's structure and ground state.", "The crystal's relaxation moved far from the starting structure."]}, "run_times": {"this_property": ["r²SCAN+U single point, 20 runs (spin-polarised): from 11 s (34 atoms, 3×3×3 k-mesh) to 44 s (68 atoms, 12 k-points) on 16 vCPUs (AMD EPYC), summing to 7.3 min.", "UppASD, classical Heisenberg Monte Carlo temperature scan with the model's ground state and spin waves (3 spins and 22 couplings per cell, supercells of some thousands of spins): 15 s on 16 vCPUs (Intel Xeon).", "Together these used 2.0 vCPU-hours."]}}